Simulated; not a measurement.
{"formula": "Bi2CuVO7", "space_group": "P-1", "property": "band gap", "method": {"name": "HSE06, without phonons or spin–orbit coupling, but for the values that name the coupling", "program": "dft", "known_error": "In our tests on nine compounds of Cu with an early transition metal, HSE06 was usually too wide, by 0.3 eV on average, and in two such oxides of Ag it was within 0.25."}, "notes": ["HSE06's band edges were sought on its k-mesh, at points where the ground state's bands lie at or near their edges, and where its own levels pointed to a narrower gap. So a place that symmetry doesn't fix is usually taken from those bands, and is only rough.", "The change that spin–orbit coupling makes to the gap is from HSE06 made self-consistent with it.", "Coordinates of k are in the reciprocal axes of the conventional cell.", "The remaining notes are on the crystal's structure and ground state.", "r²SCAN binds monovalent Cu in oxides too weakly against divalent Cu and the metal, by about 0.1 eV for each Cu atom in our test against measurement. So it makes Cu₂O unstable against CuO and Cu, though the real one is stable."], "structure": {"cell": {"a": 5.992, "b": 7.162, "c": 7.711, "alpha": 90.22, "beta": 107.29, "gamma": 107.52}, "sites": [["Bi", "2i", 0.4613, 0.1155, 0.7729], ["Bi", "2i", 0.4738, 0.3715, 0.2069], ["Cu", "1a", 0, 0, 0], ["Cu", "1c", 0, 0.5, 0], ["V", "2i", 0.1124, 0.7692, 0.4233], ["O", "2i", 0.0569, 0.2648, 0.064], ["O", "2i", 0.2083, 0.3084, 0.6813], ["O", "2i", 0.2091, 0.7884, 0.66], ["O", "2i", 0.2395, 0.9955, 0.3687], ["O", "2i", 0.2513, 0.6243, 0.3517], ["O", "2i", 0.3263, 0.0697, 0.022], ["O", "2i", 0.3364, 0.5957, 0.0167]], "relaxed_in": "r²SCAN", "starting_structure": "a calculated one from the Alexandria database"}, "values": {"band_gap_eV": 0.76, "gap_type": "indirect", "valence_top_at": "near k = (0.4, 0.12, 0.16)", "conduction_bottom_at": "Γ", "least_direct_gap_eV": 1.08, "least_direct_gap_at": "Γ", "band_gap_with_spin_orbit_eV": 0.7, "least_direct_gap_with_spin_orbit_eV": 1.02}, "ground_state": {"method": "r²SCAN", "program": "dft", "energy_above_hull_meV_per_atom": 53, "band_gap_eV": 0.14, "band_gap_with_spin_orbit_eV": 0.1, "magnetic_order": "none"}, "notes_on_the_results": {"notes": ["The coupling changes the ground state's gap by at most a third, and on average narrows its direct gaps by under a third of the least one, so the bands are taken not to be inverted by it."]}, "run_times": {"this_property": ["HSE06 single point with band energies (22 atoms, 60 k-points, bands at 9 k-points): 48 s on 32 vCPUs (Intel Xeon).", "HSE06 single point with band energies, 2 runs (22 atoms): 26 s (12 k-points, bands at 9 k-points) and 43 s (32 k-points, bands at 7 k-points) on 16 vCPUs (AMD EPYC).", "HSE06 single point (22 atoms, 60 k-points): 40 s on 32 vCPUs (Intel Xeon).", "HSE06 single point, 2 runs (22 atoms): 14 s (12 k-points) and 27 s (32 k-points) on 16 vCPUs (AMD EPYC).", "HSE06+SOC single point with band energies (22 atoms, 32 k-points, bands at 3 k-points): 4.0 min on 32 vCPUs (AMD EPYC).", "Together these used 3.4 vCPU-hours."]}}